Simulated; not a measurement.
{"formula": "K4MnCl6", "space_group": "Im-3m", "property": "altermagnetism and spin splitting", "method": {"name": "r²SCAN+U+rVV10 (U = 1.7 eV on Mn)", "program": "dft", "known_error": "Its classing of a given order agreed with a second analysis for all 137 antiferromagnets in our tests, so it is as sure as the calculated order and structure."}, "notes": ["These values belong to the calculated collinear order, which may well not be the real one, and another order would have others.", "In the calculated order, spins are opposed in half of the Mn–Mn pairs at 7.61 Å and in 2/3 at 8.79 Å. The real crystal's pattern can be another.", "The remaining notes are on the crystal's structure and ground state.", "A real form can lie above another if it is made at high pressure or temperature. DFT can also misrank two forms, as r²SCAN puts rutile above anatase, and hcp Co above bcc.", "In our tests on five chlorides and bromides, the gap in r²SCAN with a U was up to 1.5 eV too narrow.", "r²SCAN+U+rVV10 can choose the wrong magnetic order, or give one to a crystal that really has none."], "caution": "The crystal's structure or ground state is in some doubt; see the notes after the results.", "values": {"is_altermagnet": false, "largest_spin_moment_within_a_sphere_μB": 4.5}, "structure": {"cell": {"a": 8.789}, "sites": [["K", "8c", 0.25, 0.25, 0.25], ["Mn", "2a", 0, 0, 0], ["Cl", "12e", 0.2915, 0, 0]], "relaxed_in": "r²SCAN+U+rVV10 (U = 1.7 eV on Mn)", "starting_structure": "a calculated one from the Materials Project"}, "ground_state": {"method": "r²SCAN+U+rVV10", "program": "dft", "energy_above_hull_meV_per_atom": 65, "magnetic_order": "antiferromagnetic"}, "notes_on_the_results": {"notes": ["It isn't an altermagnet, since a translation takes one spin's atoms to the other's, which makes the two spins' bands the same at every k-point. None of the orders that were searched is one.", "The remaining notes are on the crystal's structure and ground state.", "The crystal lies 65 meV per atom above another structure of this formula, one built by analogy with a form of K₄MnBr₆, in space group R-3c.", "The spins lie 7.6 Å or more apart and hardly couple, so they would be paramagnetic at all but the lowest temperatures."]}}